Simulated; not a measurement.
{"title": "C₂H₅* → H* + C₂H₄(g), at two neighbouring top atoms (C–C₂H₅ and C–H) on otherwise H-covered 4H-SiC(000-1)", "sort": "β-hydride elimination", "process": "epitaxy on 4H-SiC from the vapour, or its doping, pretreatment or contamination", "equation": "C₂H₅* → H* + C₂H₄(g)", "surface": "H-covered 4H-SiC(000-1): the face that ends in C. Each dangling bond bears H, except at the reacting site. The site is two neighbouring top atoms (C and C), of which the first bears C₂H₅ and the second H. In the equation, * marks a group on the surface.", "series": [{"series": "β-hydride elimination, as the face changes (reaction: C₂H₅* → H* + C₂H₄(g); crystal: 4H-SiC; cover of the other sites: H; other atom's group: H)", "what_changes": "the face", "here": "(000-1), at two neighbouring top atoms (C–C₂H₅ and C–H)"}], "method": {"slab": "The slab has 8 atomic layers, and was built at the bulk's r²SCAN+rVV10 lattice constants. Its lowest two layers are held, as is the underside's ending of H. The top's reconstruction and cover were chosen, and weren't tested against others. For this record DFT relaxed all but the 36 held atoms of the slab's 126 (Si₄₈C₅₀H₂₈), in a periodic cell of 10.65 by 10.65 Å at 120° (0.98 nm²) that is 25 Å high.", "dft": "Plane-wave PAW DFT in our DFT code, with a cutoff of 510 eV (around which the plane waves fade out), a 2×2 mesh of k-points shifted from Γ by 0.5 and 0.5 of a step, Gaussian smearing of 0.02 eV and a dipole correction. Each gas is one molecule in a box, at the same cutoff. Structures were converged on r²SCAN+rVV10's own forces, to 0.03 eV/Å unless a doubt says otherwise, by our optimiser, in which a learned potential only chooses the next point. Each energy is then a single point with a search for lower electronic states, magnetic ones included. The values in HSE06-D3(BJ), rev-vdW-DF2, RPBE and ωB97M-V are such single points on r²SCAN+rVV10's structures, and not those methods' own minima or saddles. RPBE has no dispersion term, so can put a state that dispersion binds, as it does a large adsorbed molecule, far too high.", "search": "Paths were searched with the potential PET-MAD (PET-MAD-S 1.6, learned from r²SCAN without spin), with D3(BJ) added. From 1 choice of reacting atoms it relaxed 101 poses with the bonds half made, tried to climb from 10 of them to saddles, and drove the bonds from 10 other starts, and found 17 paths, repeats included. 3 of the lowest paths were then tried in DFT. The record gives one that runs downhill from the gas if there is one, and otherwise the lowest, preferring those without side reactions. Each saddle has a negative curvature in DFT, and was followed down on both sides. A lower path, or another reaction altogether, may exist.", "clusters": "A value “on a cluster” is the slab's in ωB97M-V, plus the named method's less ωB97M-V's on C3H14Si3, which is cut from each structure around the reacting atoms, with H on its 9 cut bonds. A gas is its own cluster. Those runs are our DFT code's, all-electron and scalar-relativistic, with the functionals in x2c-TZVPPall with added diffuse functions, and with no counterpoise correction. CCSD(T) is on restricted Hartree–Fock orbitals, with a frozen core and frozen natural orbitals, in x2c-TZVPPall, and MP2 adds the step to x2c-QZVPPall with diffuse functions, without extrapolating. Whatever the cluster leaves out, such as most of a molecule's binding by dispersion, stays the hybrid's. As a test of the cut, the change from r²SCAN+rVV10 to ωB97M-V in the barrier differs by 0.03 eV between cluster and slab, or 1% of that value.", "zero_point_terms": "They are harmonic, from the vibrations of 11 atoms at and around the reacting bonds, with all the others held. Each is for r²SCAN+rVV10's own states, and needn't suit a method whose value is between others.", "warnings": "The optimiser's points go through the program's interface for dynamics, which can warn of a trajectory's energy whenever the search jumps to an unrelated structure. A real change of electronic state at a given structure shows against its single point, and is then listed as a doubt."}, "known_errors": ["Too few measurements were found to check this sort of step. Against 2 barriers to ethylene's leaving from ethyl groups on Si(001), with and without Ge, with zero-point terms added and the lowest of our mechanisms for each, r²SCAN+rVV10 was off by 0.06 eV on average (3% of their mean size), and too high in 1. On the same structures the error was 0.17 eV (9%) in HSE06-D3(BJ), 0.16 eV (8%) in rev-vdW-DF2, 0.59 eV (31%) in RPBE. Both references rest on desorption peaks with an assumed prefactor, and are uncertain by about 15%.", "In 94 random steps of this kind, a second search with two to four times the tries found a path more than 0.1 eV lower, or one with no barrier, in 6, where barriers averaged 1.0 eV. Six slower ones hadn't ended, and neither search can find a mechanism that wasn't among its routes.", "On our structures, mostly of non-metals, VASP's single points repeated 133 of r²SCAN+rVV10's barriers to 0.008 eV on average (1% of their mean size), and 159 reaction energies to 0.012 eV (1%). A finer k-mesh moved such values by under 0.01 eV on average (under 1%), and by 0.17 eV at most.", "Energies are electronic ones, extrapolated to no smearing, with no zero-point, thermal or entropy terms and no spin–orbit coupling. They hold for this slab and coverage, and the slab's size wasn't varied for this case."], "doubts": ["Some of these results are doubtful; see the notes after them."], "reacting_bonds": {"site_and_mechanism": "the group's β H atom goes to the C atom that bore the alkyl", "bonds_to_form": ["H123–C6"], "bonds_to_break": ["C121–H123", "C6–C120"], "bonds_free_to_break_or_stay": ["C6–C121"]}, "outcome": "One saddle was found on the path.", "values": [{"quantity": "barrier", "definition": "The energy of the saddle less that of the surface before the step.", "eV": {"r²SCAN+rVV10": 4.01, "CCSD(T) on a cluster": 4.37, "HSE06-D3(BJ)": 4.17, "rev-vdW-DF2": 3.87, "RPBE": 3.74, "ωB97M-V": 4.45}, "agreement": "The slab's 4 methods with dispersion span 0.58 eV, or 14% of r²SCAN+rVV10's value.", "zero_point_term_to_add_eV": {"r²SCAN+rVV10": -0.21}}, {"quantity": "reverse barrier", "definition": "The energy of the saddle less that of the path's end.", "eV": {"r²SCAN+rVV10": 3.27, "CCSD(T) on a cluster": 3.68, "HSE06-D3(BJ)": 3.35, "rev-vdW-DF2": 3.17, "RPBE": 3.46, "ωB97M-V": 3.73}, "agreement": "The slab's 4 methods with dispersion span 0.56 eV, or 17% of r²SCAN+rVV10's value.", "zero_point_term_to_add_eV": {"r²SCAN+rVV10": -0.08}}, {"quantity": "reaction energy", "definition": "The energy of the products apart less that of the surface before the step. It's negative where the step releases energy. The surface after was relaxed from this path's end, and may not be in its lowest form.", "eV": {"r²SCAN+rVV10": 0.91, "CCSD(T) on a cluster": 0.88, "HSE06-D3(BJ)": 1.04, "rev-vdW-DF2": 0.86, "RPBE": 0.18, "ωB97M-V": 0.92}, "agreement": "The slab's 4 methods with dispersion agree on the sign, and span 0.18 eV, or 20% of r²SCAN+rVV10's value. RPBE, without dispersion, has the same sign as r²SCAN+rVV10.", "zero_point_term_to_add_eV": {"r²SCAN+rVV10": -0.16}}, {"quantity": "reaction energy before anything leaves", "definition": "The energy of the path's end less that of the surface before the step.", "eV": {"r²SCAN+rVV10": 0.74, "CCSD(T) on a cluster": 0.69, "HSE06-D3(BJ)": 0.82, "rev-vdW-DF2": 0.7, "RPBE": 0.28, "ωB97M-V": 0.73}, "agreement": "The slab's 4 methods with dispersion agree on the sign, and span 0.12 eV, or 16% of r²SCAN+rVV10's value. RPBE, without dispersion, has the same sign as r²SCAN+rVV10.", "zero_point_term_to_add_eV": {"r²SCAN+rVV10": -0.13}}, {"quantity": "desorption energy of what leaves", "definition": "The energy of the products apart less that of the path's end. It includes the surface's relaxation afterwards, and no barrier to it was searched for.", "eV": {"r²SCAN+rVV10": 0.16, "CCSD(T) on a cluster": 0.2, "HSE06-D3(BJ)": 0.22, "rev-vdW-DF2": 0.16, "RPBE": -0.09, "ωB97M-V": 0.19}, "agreement": "The slab's 4 methods with dispersion agree on the sign, and span 0.06 eV, or 38% of r²SCAN+rVV10's value. RPBE, without dispersion, has the opposite sign to r²SCAN+rVV10.", "zero_point_term_to_add_eV": {"r²SCAN+rVV10": -0.03}}], "rate_constants": {"about": "log₁₀ of rates in s⁻¹ over one saddle at one site, by harmonic transition-state theory. Each takes its method's energies, and r²SCAN+rVV10's quantum vibrations of the atoms that the zero-point terms cover, with those under 50 cm⁻¹ raised to that. The spread is that of the methods with dispersion. It isn't the whole error, since tunnelling, other paths, anharmonic motion and the other atoms' entropy are left out. None is given where a barrier is too low for the theory, or from a molecule that the method binds by under 3kT. They haven't been checked against measurements, and aren't rates of growth or etching.", "tables": [{"of": "From the surface before the step over the saddle.", "rates": [{"celsius": 1100, "log10_per_second": {"r²SCAN+rVV10": 0.7, "CCSD(T) on a cluster": -0.6, "HSE06-D3(BJ)": 0.1, "rev-vdW-DF2": 1.2, "RPBE": 1.7, "ωB97M-V": -0.9}, "spread_in_decades": 2.1}, {"celsius": 1350, "log10_per_second": {"r²SCAN+rVV10": 2.9, "CCSD(T) on a cluster": 1.8, "HSE06-D3(BJ)": 2.4, "rev-vdW-DF2": 3.3, "RPBE": 3.8, "ωB97M-V": 1.5}, "spread_in_decades": 1.8}, {"celsius": 1600, "log10_per_second": {"r²SCAN+rVV10": 4.6, "CCSD(T) on a cluster": 3.6, "HSE06-D3(BJ)": 4.1, "rev-vdW-DF2": 4.9, "RPBE": 5.3, "ωB97M-V": 3.4}, "spread_in_decades": 1.5}]}]}, "states": {"about": "All of these are r²SCAN+rVV10's, unless a key names another method. An atom's number is its place in the cell, and a bonded neighbour is any atom within about 1.3 times the sum of the covalent radii, which at a saddle can be a mere contact. Energies count from the surface before the step, with any arriving gas far away. An imaginary wavenumber is from DFT's curvature along a direction that the optimiser's model gave, so its size is a lower limit. Stiff vibrations are the harmonic ones above 1300 cm⁻¹, of the atoms around the reacting bonds alone. A slab's gap and edges are those of the whole thin slab at its k-points, surface states and underside included, so they aren't the material's own. Those points omit Γ, so they can overstate even the slab's gap, and serve only to compare states. Where a molecule has no bound empty level, its LUMO is a state of its box. The dipole is the whole cell's, and is positive where its positive end is on top.", "in_order": [{"state": "the surface before the step", "is": "a minimum", "energy_eV": 0.0, "lengths_Å": {"H123–C6": 2.96, "C121–H123": 1.09, "C6–C120": 1.56, "C6–C121": 2.68}, "bonded_neighbours_Å": {"C6": "C120 1.56, Si20 1.89, Si16 1.89, Si17 1.89", "C120": "H126 1.10, H125 1.10, C121 1.53, C6 1.56", "C121": "H123 1.09, H124 1.09, H122 1.09, C120 1.53", "H123": "C121 1.09"}, "bader_charges_e": {"C6": -2.15, "C120": 0.07, "C121": 0.04, "H123": -0.02}, "gap_eV": {"r²SCAN+rVV10": 3.22, "HSE06-D3(BJ)": 3.8}, "band_edges_from_the_vacuum_eV": {"r²SCAN+rVV10": {"highest_filled": -4.2, "lowest_empty": -0.98}, "HSE06-D3(BJ)": {"highest_filled": -4.58, "lowest_empty": -0.78}}, "dipole_e_Å": 1.1}, {"state": "the path's start", "is": "a minimum", "energy_eV": 0.0, "lengths_Å": {"H123–C6": 2.95, "C121–H123": 1.09, "C6–C120": 1.56, "C6–C121": 2.67}}, {"state": "the saddle", "is": "a saddle", "energy_eV": 4.01, "lengths_Å": {"H123–C6": 1.78, "C121–H123": 1.39, "C6–C120": 2.26, "C6–C121": 3.11}, "angles_deg": {"C121–H123–C6": 158, "C120–C6–H123": 35, "C121–C6–H123": 10}, "imaginary_wavenumber_per_cm": 1624, "stiff_vibrations_per_cm": [1444, 1471, 2041, 3153, 3162, 3247, 3274], "bonded_neighbours_Å": {"C6": "Si16 1.85, Si17 1.85, Si20 1.86", "C120": "H126 1.08, H125 1.08, H123 1.29, C121 1.43", "C121": "H122 1.08, H124 1.08, H123 1.39, C120 1.43", "H123": "C120 1.29, C121 1.39"}, "bader_charges_e": {"C6": -2.46, "C120": -0.02, "C121": -0.15, "H123": 0.26}, "gap_eV": {"r²SCAN+rVV10": 2.73, "HSE06-D3(BJ)": 3.36}, "dipole_e_Å": 1.19}, {"state": "the path's end", "is": "a minimum", "energy_eV": 0.74, "lengths_Å": {"H123–C6": 1.1, "C121–H123": 3.65, "C6–C120": 3.92, "C6–C121": 4.47}, "stiff_vibrations_per_cm": [1384, 1472, 1681, 2996, 3117, 3132, 3188, 3216], "bonded_neighbours_Å": {"C6": "H123 1.10, Si17 1.87, Si16 1.87, Si20 1.87", "C120": "H125 1.08, H126 1.08, C121 1.33", "C121": "H124 1.08, H122 1.08, C120 1.33", "H123": "C6 1.10"}, "bader_charges_e": {"C6": -2.2, "C120": -0.04, "C121": -0.04, "H123": 0.01}, "gap_eV": {"r²SCAN+rVV10": 3.21, "HSE06-D3(BJ)": 3.81}, "dipole_e_Å": 1.12}, {"state": "the surface after the step", "is": "a minimum", "lengths_Å": {"H123–C6": 1.1}, "stiff_vibrations_per_cm": [2990], "bonded_neighbours_Å": {"C6": "H123 1.10, Si20 1.87, Si17 1.87, Si16 1.87", "H123": "C6 1.10"}, "bader_charges_e": {"C6": -2.19, "H123": 0.0}, "gap_eV": {"r²SCAN+rVV10": 3.24, "HSE06-D3(BJ)": 3.81}, "band_edges_from_the_vacuum_eV": {"r²SCAN+rVV10": {"highest_filled": -4.17, "lowest_empty": -0.93}, "HSE06-D3(BJ)": {"highest_filled": -4.54, "lowest_empty": -0.73}}, "dipole_e_Å": 1.12}, {"state": "the leaving gas", "is": "a molecule of C₂H₄", "stiff_vibrations_per_cm": [1384, 1473, 1684, 3118, 3137, 3196, 3226], "bonded_neighbours_Å": {"C120": "H126 1.08, H125 1.08, C121 1.32", "C121": "H124 1.08, H122 1.08, C120 1.32"}, "bader_charges_e": {"C120": -0.03, "C121": -0.03}, "homo_lumo_gap_eV": {"r²SCAN+rVV10": 6.24, "HSE06-D3(BJ)": 7.1}}]}, "structures": {"about": "Positions in Å of the reacting groups and the atoms that hold them, with the vacuum along +z. The slab is periodic in its plane, so two bonded atoms may be printed a cell apart. The minima and saddles are r²SCAN+rVV10's.", "the path's start": "C6 3.54 3.07 15.73; Si16 4.44 1.55 15.07; Si17 1.78 3.08 15.04; Si20 4.43 4.61 15.08; C120 3.35 3.01 17.29; C121 4.49 3.44 18.21; H122 4.21 3.24 19.25; H123 5.42 2.91 18.01; H124 4.69 4.51 18.13; H125 2.48 3.61 17.57; H126 3.07 1.98 17.56", "the saddle": "C6 3.56 3.07 15.64; Si16 4.43 1.55 15.05; Si17 1.80 3.08 15.06; Si20 4.43 4.60 15.05; C120 3.29 3.00 17.88; C121 4.49 3.25 18.61; H122 5.15 2.44 18.86; H123 4.36 3.24 17.22; H124 4.75 4.26 18.88; H125 2.54 3.78 17.81; H126 2.92 1.98 17.79", "the path's end": "C6 3.55 3.08 15.64; Si16 4.44 1.54 15.05; Si17 1.78 3.08 15.05; Si20 4.44 4.61 15.04; C120 5.02 2.71 19.26; C121 6.24 3.22 19.21; H122 7.03 2.75 18.64; H123 3.56 3.08 16.74; H124 6.49 4.14 19.73; H125 4.22 3.19 19.82; H126 4.76 1.80 18.74"}, "notes_on_the_results": {"doubts": ["Another proposed path, which might be lower, came to nothing in DFT. It reacted in another way first."]}, "run_times": ["relaxations with the learned potential PET-MAD and D3(BJ) (126 atoms): 47 s on 8 vCPUs (AMD EPYC).", "search for the step's paths with the learned potential PET-MAD and D3(BJ) (126 atoms): 2,287 s on 16 vCPUs (AMD EPYC).", "r²SCAN+rVV10 relaxation in our DFT code, with the learned potential PET-MAD choosing the steps, 2 runs (120 to 126 atoms): 33 to 65 s each on 16 vCPUs (AMD EPYC).", "r²SCAN+rVV10 single point in our DFT code, with a search for lower electronic states, 5 runs (120 to 126 atoms): 54 to 277 s each on 16 vCPUs (AMD EPYC, Intel Xeon).", "r²SCAN+rVV10 search for saddles and their ends in our DFT code, with the learned potential PET-MAD choosing the steps (126 atoms): 10,552 s on 16 vCPUs (AMD EPYC 9755).", "r²SCAN+rVV10 relaxation of a molecule in our DFT code, with the learned potential PET-MAD choosing the steps (6 atoms): 28 s on 8 vCPUs (Intel Xeon).", "r²SCAN+rVV10 single point of a molecule in our DFT code, with a search for lower electronic states (6 atoms): 78 s on 8 vCPUs (Intel Xeon).", "rev-vdW-DF2 single point of a molecule in our DFT code, with a search for lower electronic states (6 atoms): 21 s on 8 vCPUs (Intel Xeon).", "RPBE single point of a molecule in our DFT code, with a search for lower electronic states (6 atoms): 7 s on 8 vCPUs (Intel Xeon).", "HSE06-D3(BJ) single point of a molecule in our DFT code, with a search for lower electronic states (6 atoms): 21 s on 8 vCPUs (Intel Xeon).", "ωB97M-V single point of a molecule in our DFT code, with a search for lower electronic states (6 atoms): 62 s on 8 vCPUs (Intel Xeon).", "rev-vdW-DF2 single point in our DFT code, with a search for lower electronic states (126 atoms): 51 s on 16 vCPUs (AMD EPYC).", "RPBE single point in our DFT code, with a search for lower electronic states (126 atoms): 55 s on 16 vCPUs (Intel Xeon).", "HSE06-D3(BJ) single point in our DFT code, with a search for lower electronic states (126 atoms): 370 s on 16 vCPUs (Intel Xeon).", "ωB97M-V single point in our DFT code, with a search for lower electronic states (126 atoms): 1,026 s on 16 vCPUs (AMD EPYC).", "rev-vdW-DF2 single points on 3 structures in our DFT code, with a search for lower electronic states (126 atoms): 276 s on 16 vCPUs (Intel Xeon).", "RPBE single points on 3 structures in our DFT code, with a search for lower electronic states (126 atoms): 113 s on 16 vCPUs (AMD EPYC).", "HSE06-D3(BJ) single points on 3 structures in our DFT code, with a search for lower electronic states (126 atoms): 1,167 s on 16 vCPUs (AMD EPYC).", "ωB97M-V single points on 3 structures in our DFT code, with a search for lower electronic states (126 atoms): 5,632 s on 16 vCPUs (Intel Xeon).", "r²SCAN+rVV10 force constants by finite differences in our DFT code, 4 runs (120 to 126 atoms): 430 to 1,463 s each on 16 vCPUs (AMD EPYC, Intel Xeon).", "r²SCAN+rVV10 force constants by finite differences in our DFT code (6 atoms): 117 s on 8 vCPUs (Intel Xeon).", "single points of a molecule or a capped cluster in HSE06-D3(BJ), ωB97M-V, r²SCAN+rVV10, in a triple-zeta basis, in our DFT code, 5 runs (6 to 20 atoms): 4 to 15 s each on 8 vCPUs (Intel Xeon).", "CCSD(T) of a molecule or a capped cluster in a triple-zeta basis, with MP2 in a quadruple-zeta one, in our DFT code, 3 runs (20 atoms): 52 to 152 s each on 16 vCPUs (AMD EPYC, Intel Xeon).", "CCSD(T) of a molecule or a capped cluster in a triple-zeta basis, with MP2 in a quadruple-zeta one, in our DFT code, 2 runs (6 to 14 atoms): 7 to 52 s each on 8 vCPUs (Intel Xeon)."]}